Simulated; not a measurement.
{"series": "A molecule breaks one of a surface atom's bonds (the proton's relay: none; the surface: Si₀.₅Ge₀.₅(100)-(2×1), with one Cl on each dimer atom; the site: 5; the bond: to *Si (a back bond); the atom's end groups: Cl₂; the atom's bonds to the solid: 2; the earlier steps: 1 × Cl₂)", "what_changes": "the etchant", "about": "These values are gathered from the members' own records, and the series may have further members that aren't given here. A pair of members is compared in the methods that have both. The methods disagree on it if two put it in opposite orders, each by more than any stated margin, and it's otherwise too close to tell if one is within that margin. Signs are counted likewise. A percentage is null where the mean size is within the margin. Agreement between methods doesn't show that they're right.", "quantities": [{"quantity": "the reaction energy, in eV", "methods_and_checks": ["Plane-wave PAW DFT on slabs in VASP 6.6.1, with no zero-point terms. A learned potential proposed the structures, r²SCAN+rVV10 converged them, and any other method is a single point on those. Where 17 saddles from the same search were set against experiments, mostly for small molecules on silicon and metals, r²SCAN+rVV10's energy from the gas was off by 0.38 eV on average (70% of their mean size), and too low in 16. Against seven measured activation energies of eliminations from silanes, halodisilanes and germanes in the gas, r²SCAN+rVV10 with zero-point terms was off by 0.18 eV on average (8%), and missed our mark on the changes between like reactions (0.28 eV off, or about 100% of their mean size). On those molecules ωB97M-V (7%) and CCSD(T) (5%) met our marks. The highest step of one atom's removal didn't predict the measured activation energies of eight whole etches of Si and SiO₂, and missed our mark. Three of those, all by halogens or their atoms, had a stage for which no path to a stable product was found, and the other five were off by 0.8 eV on average (about 80%). These checks, and any counts of repeated searches, are from calculations in our DFT code, another code. The quickest 26 of 28 steps that were searched afresh in both codes had the same sort of outcome, though in one a search found only a part of the path. Their r²SCAN+rVV10 barriers and other energies differed by a mean 0.018 eV (under 2%), and by at most 0.05 eV but for two reaction energies (0.13 and 0.28 eV), whose searches probably found different products. The other 2 weren't compared. RPBE has no dispersion term, so can put a state that dispersion binds, as it does a large adsorbed molecule, far too high. The methods' agreement is therefore also counted without it."], "members": [{"member": "Cl₂", "note": "Its own record lists a doubt. A search for the etchant's first reaction there has a record of its own. Its layer is crowded, and the value includes that strain or its relief.", "r²SCAN+rVV10": -2.53, "HSE06-D3(BJ)": -2.37, "rev-vdW-DF2": -2.32, "RPBE": -1.31}, {"member": "HCl", "note": "Its own record lists a doubt. Its layer is crowded, and the value includes that strain or its relief.", "r²SCAN+rVV10": 0.11, "HSE06-D3(BJ)": 0.19, "rev-vdW-DF2": 0.1, "RPBE": 0.86}], "agreement": {"margin": 0.03, "all methods but RPBE": {"on_each_member's_sign": {"agree": 2, "disagree": 0}, "on_each_pair's_order": {"agree": 1, "disagree": 0}}, "all methods": {"on_each_member's_sign": {"agree": 2, "disagree": 0}, "on_each_pair's_order": {"agree": 1, "disagree": 0}}, "HSE06-D3(BJ) against r²SCAN+rVV10": {"on_each_member's_sign": {"agree": 2, "disagree": 0}, "on_each_pair's_order": {"agree": 1, "disagree": 0}, "mean_difference": 0.12, "mean_absolute_difference_as_percent_of_the_mean_size": 9.1, "mean_absolute_difference_in_changes_between_members_as_percent_of_their_mean_size": 3.0}, "rev-vdW-DF2 against r²SCAN+rVV10": {"on_each_member's_sign": {"agree": 2, "disagree": 0}, "on_each_pair's_order": {"agree": 1, "disagree": 0}, "mean_difference": 0.1, "mean_absolute_difference_as_percent_of_the_mean_size": 8.3, "mean_absolute_difference_in_changes_between_members_as_percent_of_their_mean_size": 8.3}, "RPBE against r²SCAN+rVV10": {"on_each_member's_sign": {"agree": 2, "disagree": 0}, "on_each_pair's_order": {"agree": 1, "disagree": 0}, "mean_difference": 0.985, "mean_absolute_difference_as_percent_of_the_mean_size": 74.6, "mean_absolute_difference_in_changes_between_members_as_percent_of_their_mean_size": 17.8}}}]}